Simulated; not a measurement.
{"formula": "Mg2NiRh5B2", "space_group": "P4/mbm", "property": "surface energy and work function", "of": {"face": "(1 0 0)", "termination": "Rh, with Mg at 1.02 Å beneath it as cut"}, "method": {"name": "r²SCAN on a slab", "program": "dft", "known_error": "In our r²SCAN tests on four faces of Fe and Ni, work functions were 0.25 to 1.0 eV too low, and Fe's mean surface energy matched measurement; other magnets' are untested."}, "notes": ["The slab was started in the crystal's magnetic order, and no other was tried at the face.", "The surface stress is rough: in our test on one face of a metal, it went from 0.8 to 1.9 N/m with the mesh and the thickness.", "The moments are sizes, for each element's outermost atoms, however deep those lie. Each is within a sphere whose radius is about 0.4 of its atom's shortest bond, so a change in that bond at the face changes the value by that alone.", "The cut isn't flat, but goes round some atoms.", "The cut breaks 29.8 Mg–Rh (2.78 Å), 14.9 Ni–Rh (2.54 Å), 14.9 Rh–Rh (2.96 Å) and 7.5 Mg–B (2.58 Å) bonds per nm², for the two new faces together.", "The slab is bare and stoichiometric. A learned potential (PET-OMat) chose its cut and starting positions, from which r²SCAN relaxed it. A reconstruction may have been missed, and no other thickness was tried.", "The remaining notes are on the crystal's structure and ground state.", "r²SCAN can give a metal moments that are too large, or that the real one lacks, and can choose the wrong order."], "caution": "Some of these results are doubtful; see the notes after them.", "structure": {"cell": {"a": 9.284, "c": 2.889}, "sites": [["Mg", "4g", 0.1763, 0.6763, 0], ["Ni", "2a", 0, 0, 0], ["Rh", "2c", 0, 0.5, 0.5], ["Rh", "8j", 0.0708, 0.2142, 0.5], ["B", "4g", 0.3728, 0.8728, 0]], "relaxed_in": "r²SCAN", "starting_structure": "a calculated one from the Materials Cloud three-dimensional crystals database, as copied in the data set Massive Atomic Diversity", "slab": {"atoms": 40, "thickness_A": 18.6, "surface_cell": {"a": 2.89, "b": 9.28, "gamma": 90.0}}}, "values": {"surface_energy_J_per_m2": 2.18, "work_function_eV": 4.1, "tensile_surface_stress_averaged_over_directions_N_per_m": 2.0, "outer_atoms_move_out_from_slab_middle_A": {"Rh": -0.13}, "moment_within_spheres_of_topmost_atoms_μB": {"Ni": 1.18}, "their_moment_within_spheres_in_the_crystal_μB": {"Ni": 1.01}}, "ground_state": {"method": "r²SCAN", "program": "dft", "energy_above_hull_meV_per_atom": 0, "magnetic_order": "ferromagnetic"}, "notes_on_the_results": {"notes": ["The final run, on a finer mesh than the relaxation's, leaves forces of up to 0.10 eV/Å, so the moves are rough."]}, "run_times": {"this_property": ["The learned potential PET-OMat, first guess at the structure, which DFT may not use (20 atoms): 9 s on 4 vCPUs (Intel Xeon).", "The learned potential PET-OMat, screening and relaxations of candidate slabs, 4 runs: from 41 s (at most 96 atoms, 1 face) to 2.5 min (at most 96 atoms, 7 faces) on 16 vCPUs (AMD EPYC), summing to 5.5 min.", "r²SCAN relaxation in a fixed cell, 5 runs (spin-polarised, cell with vacuum, 5 steps): from 1.9 min (40 atoms, 39 k-points) to 8.6 min (60 atoms, 26 k-points) on 16 vCPUs (AMD EPYC), summing to 23 min.", "r²SCAN single point, 8 runs (spin-polarised): from 52 s (20 atoms, 950 k-points) to 7.5 min (60 atoms, 57 k-points, cell with vacuum) on 16 vCPUs (AMD EPYC), summing to 30 min.", "Together these used 16 vCPU-hours.", "These runs were for 5 cuts of its faces together."]}}